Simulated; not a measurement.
{"formula": "YTa2Fe2", "space_group": "I4/mmm", "property": "plasma frequency and Fermi velocity", "method": {"name": "r²SCAN", "program": "The DFT code and BoltzTraP2 26.3.1", "known_error": "In our tests on 28 metals, its plasma frequencies missed the measured ones by 13% in the median and were mostly too high, most of all in the magnets Fe and FeSn, at 1.7 and 2.6 times the measured."}, "notes": ["BoltzTraP2 interpolated the bands from 210 irreducible k-points. The sums over the Fermi surface are at 300 K, without spin–orbit coupling. The plasma frequency is Drude's, unscreened. All electrons are taken to have one mean free path λ, which isn't calculated. Correlations that make electrons heavier are left out.", "These are the figures of the magnetic order that is given, and can change much with that order.", "The remaining notes are on the crystal's structure and ground state.", "r²SCAN puts the magnetic metals Cr, Fe and Co too low in energy beside many of their compounds, so one that has been made can seem unstable, most of all where that element is among its competing phases.", "r²SCAN can give a metal moments that are too large, or that the real one lacks, and can choose the wrong order."], "values": {"plasma_frequency_eV": 3.55, "rms_fermi_velocity_1e5_m_per_s": 4.4, "resistivity_times_mean_free_path_1e-16_ohm_m2": 17.9, "lowest_plasma_frequency_eV": 3.0, "highest_plasma_frequency_eV": 3.79, "resistivity_times_mean_free_path_along_best_axis_1e-16_ohm_m2": 16.3, "resistivity_times_mean_free_path_along_worst_axis_1e-16_ohm_m2": 22.1}, "structure": {"cell": {"a": 4.229, "c": 10.011}, "sites": [["Y", "2a", 0, 0, 0], ["Ta", "4d", 0, 0.5, 0.25], ["Fe", "4e", 0, 0, 0.3878]], "relaxed_in": "r²SCAN", "starting_structure": "a calculated one from the Alexandria database"}, "ground_state": {"method": "r²SCAN", "program": "dft", "energy_above_hull_meV_per_atom": 196, "magnetic_order": "antiferromagnetic"}, "notes_on_the_results": {"notes": ["The plasma frequency is 3.79 eV in the ab plane and 3.00 along c, with a root mean square of 3.55. On their own k-mesh, these sums have 0.44 states per eV and atom at the Fermi level.", "The resistivity times λ is 16.3 × 10⁻¹⁶ Ω m² in the ab plane and 22.1 along c, with a harmonic mean of 17.9."]}, "run_times": {"this_property": ["r²SCAN single point with band energies (5 atoms, 972 k-points, bands at 89 k-points, spin-polarised): 47 s on 4 vCPUs (AMD EPYC).", "r²SCAN single point with band energies, 2 runs (5 atoms, 972 k-points, spin-polarised): 18 s (bands at 210 k-points) and 21 s (bands at 320 k-points) on 16 vCPUs (AMD EPYC).", "BoltzTraP2, band interpolation and Boltzmann transport, 2 runs (5 atoms, 10 bands): 5 s (89 irreducible k-points) and 6 s (210 irreducible k-points) on 4 vCPUs (AMD EPYC).", "Together these used 14 vCPU-minutes."]}}